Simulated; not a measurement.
{"formula": "MgF2", "space_group": "P4_2/mnm", "property": "a dopant's or impurity's charge states, levels and formation energy", "of": {"defect": "Zn on Mg's site"}, "series": ["Guests on Mg's site in MgF2 (P4_2/mnm)", "Zn on Mg's site in different crystals"], "results": {"r²SCAN": {"method": {"name": "r²SCAN supercell at one k-point, searched from several starting structures in PBEsol, corrected for its size, and set against HSE06's band edges, with the energies of the states that are stable or nearly so from a larger supercell of 192 atoms", "program": "VASP 6.6.1 for the supercells and the alignment of the band edges, and our DFT code for the host's permittivities, gap in HSE06 and competing phases, with our own scripts for the search, the relaxations and the size correction", "known_error": "As it's run here, against 16 measured levels of s and p elements on a site (12 in Si or Ge), this method was 0.09 eV off on average, or 7% of the gap (34% at worst), where guessing mid-gap is 31% off. That passed our mark. It gave no value for 2 more. The tests of the method as it's run here weren't blind: the calculation, and our rules for which values count, were refined after results on those cases had been seen, though nothing was fitted to them. Localised holes have come out as much as 0.8 eV too deep, which for Zn in Ga₂O₃ was 108% of the measured depth. Formation energies were checked only for 8 interstitial 3d metals in Si, and were 0.43 eV (16%) from measured ones on average, and mostly too low.", "formation_energies": "They are VASP's, all lowered by 0.13 eV, which is our DFT code's difference from it on single points at a charge of 0, each with its own elements. That is because VASP's PAW files here are lighter."}, "values": {"host_band_gap_in_HSE06_eV": 9.47, "stable_charges": [1, 0, -2], "further_charges_may_be_stable": true, "transition_levels": [{"charges": "+1/0", "rests_on": "the carrier's orbital in the distorted cell without it, which avoids self-interaction", "above_valence_band_eV": 2.14, "below_conduction_band_eV": 7.33, "kind": "hole localised at the defect"}, {"charges": "0/-2", "above_valence_band_eV": 9.18, "below_conduction_band_eV": 0.29}], "formation_energy_with_fermi_level_at_valence_band_top_eV": {"+1": -2.12, "0": 0.02, "-1": 9.34, "-2": 18.38}, "formation_energy_with_fermi_level_in_mid_gap_eV": null, "growth_for_these_energies": {"favours_the_defect": "most", "chemical_potentials_from_elements_at_0_K_eV": {"Zn": 0.0, "Mg": -3.72}, "in_equilibrium_with": ["solid ZnF₂ from the Materials Project"]}, "unpaired_electrons": {"+1": 1, "0": 0, "-2": 0}, "capture_of_a_carrier": {"charge_before": 1, "captures": "electron", "zero_phonon_line_eV": 7.33, "relaxation_energy_eV": 1.76, "mean_phonon_energy_meV": 67, "huang_rhys_factor": 26.3, "classical_barrier_to_nonradiative_capture_eV": 4.41, "emission_peak_if_radiative_eV": 5.57, "emission_width_at_300_K_eV": 0.87}}, "bader_charges": {"method": "Bader's partition of r²SCAN's density in our DFT code, on VASP's structures and spins, in units of e. They are usually much smaller than formal charges.", "by_the_cell's_charge": {"0": {"guest": 1.53, "atom_that_it_replaces": 1.8, "nearest_neighbours": [{"element": "F", "count": 6, "mean_charge": -0.85, "in_the_perfect_crystal": -0.9}]}, "−2": {"guest": 0.2, "atom_that_it_replaces": 1.8, "nearest_neighbours": [{"element": "F", "count": 6, "mean_charge": -0.9, "in_the_perfect_crystal": -0.9}]}}}, "second_code": {"method": "Our DFT code repeated the stable states in r²SCAN as single points on VASP's structures and spins, with its own PAW files and its own energies of the elements. It then searched each for a lower electronic state, with the spin free and the atoms held. The structures, the band edges, any change in a larger supercell and any hydrogen-like estimate are taken from the first calculation, so those aren't checked. For a localised carrier only the closed shell at its structure was repeated, since its energy is taken from that.", "levels_above_valence_band": {"(+1/0)": {"VASP_eV": 2.14, "dft_eV": 2.1, "difference_as_percent_of_the_gap": -0.5}, "(0/−2)": {"VASP_eV": 9.18, "dft_eV": 9.21, "difference_as_percent_of_the_gap": 0.3}}, "search_by_charge": {"0": "It found no state more than 0.05 eV lower.", "−2": "It found no state more than 0.05 eV lower."}}, "g0w0": {"method": "Our DFT code ran G₀W₀ from r²SCAN, without spin–orbit coupling, on the host's own cell, with a k-mesh of 5×3×3, and on the defect's closed shells, with the supercell's 78 sites and one k-point. A closed shell's quasiparticle gives the level with the atoms held, and our own code corrects that for the cell's size, taking its charge as a point. VASP's energy of the relaxation that follows is added where an electron leaves, and subtracted where one arrives. A level that takes several electrons at once is the mean of its steps. These levels weren't converged in the cell's size or checked against measurements, and a d or f level can depend strongly on the functional from which G₀W₀ starts.", "host's_gap_eV": 12.54, "levels": {"(0/−2)": {"r²SCAN's_level_as_percent_of_HSE06's_gap": 97, "G₀W₀'s_level_above_its_valence_band_eV": 11.47, "as_percent_of_its_gap": 92, "steps": [{"from_charge": 0, "to_charge": -1, "G₀W₀'s_level_with_the_atoms_held_eV": 12.93, "r²SCAN's_relaxation_energy_eV": 0.96, "change_in_a_larger_supercell_eV": -0.03}, {"from_charge": -2, "to_charge": -1, "G₀W₀'s_level_with_the_atoms_held_eV": 8.34, "r²SCAN's_relaxation_energy_eV": 2.63, "change_in_a_larger_supercell_eV": 0.04}]}}}}, "HSE06": {"method": {"name": "HSE06 supercell at one k-point, with the atoms relaxed from where r²SCAN left them after a search in PBEsol, and corrected for its size, with r²SCAN's changes of energy in a larger supercell of 192 atoms", "program": "Our DFT code, after the semilocal runs in VASP 6.6.1, with our own scripts for the search, the relaxations and the size correction", "known_error": "As it's run here, against 18 measured levels of s and p elements on a site (13 in Si or Ge), this method was 0.08 eV off on average, or 9% of the gap (36% at worst), and mostly too high, where guessing mid-gap is 32% off. That passed our mark. The tests of the method as it's run here weren't blind: the calculation, and our rules for which values count, were refined after results on those cases had been seen, though nothing was fitted to them. It usually binds a localised hole less deeply than the study in r²SCAN does."}, "values": {"stable_charges": null, "transition_levels": null}}, "DD-RSH-CAM": {"method": {"name": "DD-RSH-CAM supercell at one k-point, with the atoms relaxed from where r²SCAN left them after a search in PBEsol, and corrected for its size, with r²SCAN's changes of energy in a larger supercell of 192 atoms", "program": "Our DFT code, after the semilocal runs in VASP 6.6.1, with our own scripts for the search, the relaxations and the size correction", "known_error": "As it's run here, against 16 measured levels of s and p elements on a site (13 in Si or Ge), this method was 0.10 eV off on average, or 10% of the gap (42% at worst), and mostly too high, where guessing mid-gap is 31% off. That passed our mark. It gave no value for 2 more. The tests of the method as it's run here weren't blind: the calculation, and our rules for which values count, were refined after results on those cases had been seen, though nothing was fitted to them. Localised holes have come out over 1 eV too deep, which for Li in MgO is over 150% of the measured depth."}, "values": {"host_band_gap_eV": 14.21, "stable_charges": [1, 0, -2], "further_charges_may_be_stable": true, "transition_levels": [{"charges": "+1/0", "above_valence_band_eV": 2.46, "below_conduction_band_eV": 11.75}, {"charges": "0/-2", "above_valence_band_eV": 12.86, "below_conduction_band_eV": 1.36}], "capture_of_a_carrier": {"charge_before": 1, "captures": "electron", "zero_phonon_line_eV": 11.75, "relaxation_energy_eV": 2.36, "mean_phonon_energy_meV": 68, "huang_rhys_factor": 34.7, "classical_barrier_to_nonradiative_capture_eV": 9.34, "emission_peak_if_radiative_eV": 9.39, "emission_width_at_300_K_eV": 1.01}}}}, "agreement": "The functionals r²SCAN and DD-RSH-CAM agree that this defect can turn positive (a donor level) or negative (an acceptor level), and that it is stable at a charge of +1, 0 and −2. A level counts here however deep it is, and needn't dope the crystal. Further charges may be stable in each. The defect has no settled list of charges in HSE06. Of the levels that can be compared, (0/−2) differs most: r²SCAN and DD-RSH-CAM put it 97% and 90% of the way up their gaps, and differ by 7% of the gap. Levels that aren't settled in HSE06 are left out of this comparison, and may differ more. These results aren't independent: the hybrids start from r²SCAN's structures and spins, or from each other's, and try no other charge, and r²SCAN takes HSE06's band edges.", "explaining_quantities": {"about": "These are for the first supercell, and the charges that came out stable, except those whose energy is only an estimate. Each functional relaxes from the last one's structure, and stops once it's predicted to gain under 8 meV more (16 in r²SCAN, after its first step), so distances may be a few hundredths of an Å off its own minimum, or still the last one's. One k-point can split bonds that should be equal, by as much as 6% for a soft centre in a narrow gap, and so a splitting of that size doesn't show a real distortion. A guest's move off its site may be false too. Orbitals are Kohn–Sham ones at the supercell's one k-point, which misses the band edges, and count from that functional's own valence-band top with no correction for the cell's charge, so they aren't transition levels. The nearest atoms needn't all be bonded.", "host_band_edges_on_r²SCAN's_structure_with_the_mean_potentials_aligned": {"r²SCAN": {"valence_band_top_eV": 0.0, "conduction_band_bottom_eV": 8.05}, "HSE06": {"valence_band_top_eV": -1.13, "conduction_band_bottom_eV": 8.34}}, "host_static_permittivity_in_r²SCAN_principal_values": [4.6, 5.4, 5.4], "r²SCAN": {"moments_and_shares": "within VASP's atomic spheres", "nearest_atoms_of_the_replaced_atom_Å": {"F": [1.98, 1.98, 1.99, 1.99, 1.99, 1.99]}, "by_charge": {"+1": {"nearest_atoms_Å": {"F": [1.87, 1.87, 1.87, 1.87, 2.02, 2.02]}, "guest_off_its_site_Å": 0.0, "largest_move_of_a_host_atom_Å": 0.12, "percent_of_the_trapped_carrier_on_the_guest": 63}, "0": {"no_atom_moved_in_this_functional": true, "nearest_atoms_Å": {"F": [2.01, 2.01, 2.04, 2.04, 2.04, 2.04]}, "guest_off_its_site_Å": 0.0, "largest_move_of_a_host_atom_Å": 0.05, "the_cell's_moment_μB": 0, "highest_filled_orbital": {"eV": 0.5, "percent_on_the_guest": 51}, "lowest_empty_orbital": {"eV": 8.33, "percent_on_the_guest": 30}}, "-2": {"nearest_atoms_Å": {"F": [2.34, 2.37, 2.4, 2.7, 2.7, 2.8]}, "guest_off_its_site_Å": 0.92, "largest_move_of_a_host_atom_Å": 1.18, "the_cell's_moment_μB": 0, "highest_filled_orbital": {"eV": 5.5, "percent_on_the_guest": 61}, "lowest_empty_orbital": {"eV": 8.93, "percent_on_the_guest": 7}}}}, "HSE06": {"moments_and_shares": "Hirshfeld's and Voronoi's, in our DFT code", "nearest_atoms_of_the_replaced_atom_Å": {"F": [1.98, 1.98, 1.99, 1.99, 1.99, 1.99]}, "by_charge": {"0": {"is_settled": false, "no_atom_moved_in_this_functional": true, "nearest_atoms_Å": {"F": [2.01, 2.01, 2.04, 2.04, 2.04, 2.04]}, "guest_off_its_site_Å": 0.0, "largest_move_of_a_host_atom_Å": 0.05, "the_cell's_moment_μB": 0, "highest_filled_orbital": {"eV": 0.15, "percent_on_the_guest": 30}, "lowest_empty_orbital": {"eV": 9.83, "percent_on_the_guest": 11}}, "-2": {"is_settled": false, "nearest_atoms_Å": {"F": [2.33, 2.35, 2.4, 2.69, 2.7, 2.81]}, "guest_off_its_site_Å": 0.92, "largest_move_of_a_host_atom_Å": 1.17, "the_cell's_moment_μB": 0, "highest_filled_orbital": {"eV": 6.35, "percent_on_the_guest": 53}, "lowest_empty_orbital": {"eV": 10.33, "percent_on_the_guest": 4}}}}, "DD-RSH-CAM": {"moments_and_shares": "Hirshfeld's and Voronoi's, in our DFT code", "nearest_atoms_of_the_replaced_atom_Å": {"F": [1.99, 1.99, 1.99, 1.99, 1.99, 1.99]}, "by_charge": {"+1": {"nearest_atoms_Å": {"F": [1.81, 1.81, 1.84, 1.84, 2.01, 2.01]}, "guest_off_its_site_Å": 0.0, "largest_move_of_a_host_atom_Å": 0.18, "the_cell's_moment_μB": 1, "moment_on_the_guest_μB": 0.61, "highest_filled_orbital": {"eV": -0.16, "percent_on_the_guest": 0}, "lowest_empty_orbital": {"eV": 7.17, "percent_on_the_guest": 62}}, "0": {"no_atom_moved_in_this_functional": true, "nearest_atoms_Å": {"F": [2.02, 2.02, 2.03, 2.03, 2.03, 2.03]}, "guest_off_its_site_Å": 0.0, "largest_move_of_a_host_atom_Å": 0.05, "the_cell's_moment_μB": 0, "highest_filled_orbital": {"eV": -0.04, "percent_on_the_guest": 12}, "lowest_empty_orbital": {"eV": 14.66, "percent_on_the_guest": 7}}, "-2": {"nearest_atoms_Å": {"F": [2.36, 2.37, 2.47, 2.69, 2.73, 2.84]}, "guest_off_its_site_Å": 0.84, "largest_move_of_a_host_atom_Å": 1.23, "the_cell's_moment_μB": 0, "highest_filled_orbital": {"eV": 8.46, "percent_on_the_guest": 56}, "lowest_empty_orbital": {"eV": 15.08, "percent_on_the_guest": 6}}}}}, "structure": {"host": {"relaxed_in": "r²SCAN", "relaxed_by": "our DFT code", "cell": {"a": 4.619, "c": 3.045}, "sites": [["Mg", "2a", 0, 0, 0], ["F", "4f", 0.303, 0.303, 0]], "starting_structure": "a measured one from the Crystallography Open Database"}, "defect_in_r²SCAN": {"supercell_vectors_Å": [[9.239, 0.0, -3.045], [0.0, 4.619, -9.134], [4.619, 9.239, 0.0]], "the_16_nearest_atoms_from_the_guest_by_charge_Å": {"+1": [["F", -1.32, -1.32, 0.0], ["F", 1.32, 1.32, 0.0], ["F", 0.86, -0.86, -1.43], ["F", -0.86, 0.86, 1.43], ["F", 0.93, -0.92, 1.54], ["F", -0.92, 0.92, -1.54], ["Mg", -0.03, 0.04, -3.09], ["Mg", 0.04, -0.04, 3.09], ["F", 1.39, -3.21, 0.0], ["F", -1.39, 3.21, 0.0], ["F", -3.21, 1.4, 0.0], ["F", 3.22, -1.4, -0.01], ["F", 1.39, 1.4, 3.03], ["F", -1.39, -1.4, -3.03], ["F", -1.4, -1.39, 3.03], ["F", 1.4, 1.39, -3.03]], "0": [["F", -1.42, -1.42, 0.0], ["F", 1.42, 1.42, 0.0], ["F", -0.93, 0.92, -1.56], ["F", -0.92, 0.92, 1.56], ["F", 0.93, -0.92, -1.56], ["F", 0.93, -0.92, 1.56], ["Mg", 0.0, 0.0, 3.06], ["Mg", 0.0, 0.0, -3.06], ["F", -1.4, 3.21, 0.0], ["F", -3.22, 1.4, 0.0], ["F", 1.4, -3.22, 0.0], ["F", 3.22, -1.4, 0.0], ["Mg", -2.32, 2.32, -1.52], ["Mg", -2.32, 2.32, 1.52], ["Mg", 2.32, 2.32, 1.53], ["Mg", 2.32, -2.32, 1.52]], "-2": [["F", 1.33, 0.04, -1.93], ["F", 1.37, 0.11, 1.93], ["F", -2.4, -0.05, -0.03], ["F", -0.87, 1.88, -1.73], ["F", -0.9, 1.9, 1.7], ["F", 1.6, 2.3, -0.03], ["F", 1.63, -2.44, -0.04], ["Mg", -2.23, -1.33, 1.49], ["Mg", -2.24, -1.34, -1.54], ["Mg", 0.08, 0.96, 3.03], ["Mg", 2.4, -1.42, 1.52], ["Mg", 0.1, 0.94, -3.06], ["Mg", 2.49, -1.41, -1.56], ["F", 3.25, -0.49, 0.03], ["F", -0.85, -2.81, 1.53], ["F", -0.83, -2.8, -1.57]]}}}, "notes": {"on all the methods": ["Charges from +1 to −2 were calculated, in a supercell of 78 atoms whose images lie 9.7 Å apart. There, at one mean-value k-point, away from Γ, VASP relaxed 44 defect structures with PBEsol, and then, with r²SCAN, the best at each charge that the defect held. A relaxation stops, often at its first step in the second functional, once it is predicted to gain under 4 meV more in the first or 8 meV in the second (16 after its first step), and that gain is counted. One that runs out of steps may have up to 50 meV left. The size correction (after Kumagai and Oba) uses a static permittivity of 4.6 to 5.4 by axis. Of the structures in PBEsol, 20 began from random distortions, at charges of 0, −1 and −2. Where PBEsol left other forms near the best there, the lowest few were relaxed in r²SCAN too. Last, three in PBEsol began from the best structure of a nearby charge, which led to a lower state at a charge of −2. That stage, with its finds carried to nearby charges, lowered the first supercell's own state by 0.09 eV at −2. Since the first supercell's size can decide between close structures, one more of them, at a charge of −2, was relaxed in r²SCAN in a larger one too. No clearly lower state came of that.", "An electron that might trap itself beside it wasn't sought.", "Every value leaves out spin–orbit coupling, which in r²SCAN hardly changes the host's gap.", "The host was relaxed with its symmetry kept. On a coarser k-mesh that both codes took, VASP's gap with the supercell's PAW files differs from our DFT code's in HSE06 by −0.035 eV (−0.4%), and in DD-RSH-CAM by −0.087 eV (−0.6%). The conduction-band bottom is set by our DFT code's gap, so depths below it from VASP's cells would change by as much against VASP's own.", "DD-RSH-CAM's share of exact exchange comes from the electronic permittivity in r²SCAN, and wasn't made self-consistent. Fitted to the screening in the random-phase approximation on r²SCAN's bands, its inverse range is 1.53 Å⁻¹.", "The search can still miss a lower structure. In 91 settled defects of a random sample, twelve further random starting structures at each charge that they held lowered the least energy at some Fermi level by over 0.1 eV in 11, in r²SCAN's first supercell. The median of those falls was 0.4 eV (17% of the gap), and the largest 1.9 eV. Counting unstable charges too, 27 of 424 states fell by over 0.1 eV. This record's values include no such further random structures.", "At a charge of −2, the search's last stage replaced its earlier state, for a gain of under 0.5 eV. That earlier state could still be the lower in a larger supercell or a hybrid.", "To scale any error here, 0.1 eV is 1.1% of this crystal's gap in HSE06. The tests and other runs of ours that the methods' notes cite mostly used earlier builds of the programs."], "on r²SCAN": ["Aligned by the mean electrostatic potential, HSE06's valence-band top lies 1.13 eV below r²SCAN's, and its conduction-band bottom 0.29 eV above r²SCAN's, whose gap is 8.05 eV with the supercell's settings. Unless it is said below, a deep level stays put while those edges move, so its depth changes by that edge's shift.", "With r²SCAN, VASP also relaxed the states that are stable or nearly so in a larger supercell, of 192 atoms whose images lie 13.1 Å apart, and corrected them likewise. That changed their energies by +0.02 eV at +1 with the hole trapped, 0.00 eV at 0, −0.03 eV at −1 and 0.00 eV at −2. The results include those changes, while the structures and the relaxation that follows a capture are the first cell's. Any other charge takes the change of the nearest one that was repeated without a trapped carrier. Counting from the valence-band top, the first cell alone gave (+1/0) at 2.16 eV; (0/−2) at 9.18 eV.", "At the level (+1/0) the hole is localised on a single Zn (one with 6 F neighbours). Its energy is taken from the orbital that it empties, in the distorted cell with that orbital filled, since r²SCAN would spread it out, and moves with the valence-band top from r²SCAN to HSE06. The level (0/−2) takes more than one electron at once (negative U), and there the charge −1 lies 0.14 eV higher.", "At a charge of 0, it has 6 F at 2.01 to 2.04 Å, where Mg had 6 F at 1.99 Å. At a charge of −2, it has 6 F at 2.34 to 2.80 Å, where Mg had 6 F at 1.99 Å, and lies 0.9 Å off the site, and one F atom has moved 1.2 Å off its site. At a charge of +1 the defect has the localised hole. 63% of its orbital is on one Zn, with 35% in all on four F nearby. The Zn's 6 bonds to F, of 2.01 to 2.04 Å, shorten by between 0.01 and 0.16 Å.", "At a charge of +1 the defect can capture an electron from the conduction-band bottom, which frees 7.33 eV. The atoms then move, by 1.7 amu^½ Å in mass-weighted distance, and give 1.76 eV to phonons, so the emission peaks at 5.57 eV. Of that relaxation, 0.67 eV is the correction for the cell's size, mostly for the ions' polarisation beyond it. The motion and its forces are only those within the cell. By the forces that set off that motion, the phonons' mean energy is 67 meV, and so the Huang–Rhys factor is 26. That makes the band 0.81 eV wide at half its height in the cold, and 0.87 eV at 300 K. The two states' parabolas cross 4.4 eV up, which is the classical barrier to capture without light. Any error in HSE06's gap passes into these energies. Stiff modes rule the phonons' mean energy, so the Huang–Rhys factor is a lower bound. In our tests of an earlier version of this method in GaN, emission peaks were 0.15 to 0.9 eV too low, or 4 to 26% of its gap.", "That near the conduction-band bottom, and at so high a charge, (0/−2) may not lie in the gap at all, given the error of the correction for the cell's size. The search stops at a charge of +1, though the defect may have more electrons to lose. So a level may be missing, and the formation energy too high where the Fermi level is low. Runs beyond it were made, but some didn't settle or moved atoms too far out for this cell.", "By this method a hole also traps itself in the perfect crystal, by 1.42 eV, so no more than the rest of its depth binds it to the defect.", "These numbers aren't settled, and are only for information. In mid-gap the formation energy came out at 0.02 eV.", "F₂ is taken as no richer than at 1000 K and 1 bar, and all else is at 0 K. With the Fermi level less than 2.12 eV above the valence-band top, or less than 0.28 eV below the conduction-band bottom, its energy is below zero, so it would form until it had pushed the Fermi level back.", "The level (0/−2) lies inside r²SCAN's own conduction band, and would leave the gap if it moved with that edge to HSE06's. HSE06 often makes so wide a gap too narrow, by a few tenths of an eV or, in the widest, by over 2 eV, so levels may lie further from one edge or both than is given, and one just inside the true gap may be missed. The edges' error also passes into the formation energies of charged states, and of those with a shallow or localised carrier.", "The chemical potentials rest on energies at 0 K in r²SCAN, by our DFT code, of the elements, the host and any competing phases, each relaxed within its symmetry and searched for lower magnetic states in small cells. Those phases were picked from lists of known and predicted crystals by earlier calculations and learned potentials' estimates, so one may have been missed. Unmeasured cells that seem to be only the host with a little of the guest weren't counted.", "The formation energy depends only on the difference between the two chemical potentials, and other pairs may give the same.", "Only the nearest neighbours are listed, so longer bonds may be left out."], "on HSE06": ["Our DFT code then relaxed the perfect cell and four of the defect's structures in HSE06, on the same lattice. The perfect cell's atoms hardly moved. The valence-band top and the gap of 9.47 eV are HSE06's by our DFT code for the crystal's own cell, whose atoms were relaxed likewise, but on a k-mesh and with its symmetry kept. That hardly changed the gap.", "At each structure's end our DFT code searched for a lower electronic state, with the net spin free. The atoms were held in that search, so it can miss a state that is lower only once they have moved. For the states that count it found none more than 0.03 eV lower.", "With r²SCAN, VASP also relaxed the states that are stable or nearly so in a larger supercell, of 192 atoms whose images lie 13.1 Å apart, and corrected them likewise. That changed their energies by +0.02 eV at +1, 0.00 eV at 0, −0.03 eV at −1 and 0.00 eV at −2. HSE06 wasn't run in that cell, and its energies at those charges are given the same changes. Any other charge takes the change of the nearest one that was repeated without a trapped carrier. Where its own hole is spread and not trapped, that state takes the change of the one without it.", "Its levels in HSE06 aren't settled, since the study in r²SCAN, with self-interaction taken out, traps a hole on it, and the hybrid binds it less than that study does, and by under 0.6 eV if at all, starting from a structure from that study.", "Counting from the valence-band top, the study from r²SCAN's energies, in the same gap, has (+1/0) at 2.14 eV; (0/−2) at 9.18 eV. That study's energy at a charge of +1 isn't plain r²SCAN's, whose self-interaction tends to spread a carrier. The trapped hole's energy is taken from its orbital, as calculated in the same structure without that carrier.", "These further numbers aren't settled. By HSE06's own states, at +1, 0, −1 and −2, (+1/0) lies 0.11 eV above the valence-band top, and (0/−2) lies 0.22 eV below the conduction-band bottom."], "on DD-RSH-CAM": ["Our DFT code then relaxed the perfect cell and four of the defect's structures in DD-RSH-CAM, on the same lattice. The perfect cell's atoms moved by up to 0.01 Å, which gained 0.03 eV, and the defect's structures were given the same moves beforehand. The valence-band top and the gap of 14.21 eV are DD-RSH-CAM's by our DFT code for the crystal's own cell, whose atoms were relaxed likewise, but on a k-mesh and with its symmetry kept. That widened the gap by 0.01 eV. DD-RSH-CAM's share of exact exchange falls from 100% at short range to 51% at long range, which is the inverse of the crystal's electronic permittivity, and is half way between at 0.3 Å.", "At each structure's end our DFT code searched for a lower electronic state, with the net spin free. The atoms were held in that search, so it can miss a state that is lower only once they have moved. For the states that count it found none more than 0.03 eV lower.", "With r²SCAN, VASP also relaxed the states that are stable or nearly so in a larger supercell, of 192 atoms whose images lie 13.1 Å apart, and corrected them likewise. That changed their energies by +0.02 eV at +1, 0.00 eV at 0, −0.03 eV at −1 and 0.00 eV at −2. DD-RSH-CAM wasn't run in that cell, and its energies at those charges are given the same changes. Any other charge takes the change of the nearest one that was repeated without a trapped carrier. Where its own hole is spread and not trapped, that state takes the change of the one without it.", "As the Fermi level rises through the gap, the defect's charge goes from +1 to 0, then −2. (+1/0) lies 2.46 eV above the valence-band top and 11.75 eV below the conduction-band bottom. (0/−2) lies 12.86 eV above the valence-band top and 1.36 eV below the conduction-band bottom. It takes more than one electron at once (negative U), and there the charge −1 lies 0.15 eV higher.", "Counting from the valence-band top, the study from r²SCAN's energies, in HSE06's gap of 9.5 eV, has (+1/0) at 2.14 eV; (0/−2) at 9.18 eV. That puts (+1/0) 7.33 eV and (0/−2) 0.29 eV below HSE06's conduction-band bottom. That study's energy at a charge of +1 isn't plain r²SCAN's, whose self-interaction tends to spread a carrier. The trapped hole's energy is taken from its orbital, as calculated in the same structure without that carrier.", "At a charge of 0, it has 6 F at 2.03 Å, where Mg had 6 F at 1.99 Å. At a charge of +1, with one unpaired electron and 60% of the atoms' spin on one Zn, it has 6 F at 1.81 to 2.01 Å, where Mg had 6 F at 1.99 Å. At a charge of −2, it has 6 F at 2.36 to 2.84 Å, where Mg had 6 F at 1.99 Å, and lies 0.8 Å off the site, and one F atom has moved 1.2 Å away from the defect's site.", "The defect's own relaxation in DD-RSH-CAM gained 0.11 eV at +1, 0.00 eV at 0, 0.05 eV at −1 and 0.10 eV at −2. With self-interaction taken out, the study in r²SCAN traps a hole 2.14 eV from the valence-band top, at a charge of +1. Methods can differ by half an eV or more on such a carrier, even on one structure.", "At a charge of +1 the defect can capture an electron from the conduction-band bottom, which frees 11.75 eV. The atoms then move, by 2.2 amu^½ Å in mass-weighted distance, and give 2.36 eV to phonons, so the emission peaks at 9.39 eV. Of that relaxation, 0.69 eV is the correction for the cell's size, mostly for the ions' polarisation beyond it. The motion and its forces are only those within the cell. By the forces that set off that motion, the phonons' mean energy is 68 meV, and so the Huang–Rhys factor is 35. That makes the band 0.94 eV wide at half its height in the cold, and 1.01 eV at 300 K. The two states' parabolas cross 9.3 eV up, which is the classical barrier to capture without light. Any error in DD-RSH-CAM's gap passes into these energies. Stiff modes rule the phonons' mean energy, so the Huang–Rhys factor is a lower bound. This hybrid's light, as it's calculated here, wasn't checked against measurement.", "The search stops at a charge of +1, though the defect may have more electrons to lose. So a level may be missing where the Fermi level is low. Runs beyond it were made, but some didn't settle or moved atoms too far out for this cell.", "In our tests on seven alkali halides, DD-RSH-CAM's gap was within 0.45 eV of the measured one in five, and 0.8 and 1.3 eV too wide in the two fluorides. So this gap may be too wide, and levels may lie nearer one edge or both than is given.", "Only the nearest neighbours are listed, so longer bonds may be left out."]}, "run_times": ["HSE06 single point, with a search for lower states, in our DFT code (78 atoms): 225 s on 8 vCPUs (AMD EPYC).", "HSE06 relaxation, with a search for lower states, in our DFT code, 5 runs (78 atoms): 119 to 864 s each on 8 vCPUs (AMD EPYC).", "HSE06 band edges of the host in our DFT code (6 atoms): 5 s on 16 vCPUs (AMD EPYC).", "HSE06 relaxation of the host's own cell in our DFT code (6 atoms): 10 s on 8 vCPUs (AMD EPYC).", "HSE06 band edges of the host in our DFT code (6 atoms): 11 s on 8 vCPUs (AMD EPYC).", "DD-RSH-CAM single point, with a search for lower states, in our DFT code, 2 runs (78 atoms): 219 to 546 s each on 8 vCPUs (AMD EPYC, Intel Xeon).", "DD-RSH-CAM relaxation, with a search for lower states, in our DFT code, 5 runs (78 atoms): 270 to 2,109 s each on 8 vCPUs (AMD EPYC, Intel Xeon).", "DD-RSH-CAM band edges of the host in our DFT code (6 atoms): 10 s on 16 vCPUs (AMD EPYC).", "DD-RSH-CAM relaxation of the host's own cell in our DFT code (6 atoms): 80 s on 8 vCPUs (Intel Xeon).", "DD-RSH-CAM band edges of the host in our DFT code (6 atoms): 14 s on 8 vCPUs (AMD EPYC).", "r²SCAN single point, with a search for lower states, in our DFT code, 4 runs (78 atoms): 30 to 38 s each on 8 vCPUs (AMD EPYC).", "r²SCAN single point of a reference in our DFT code, 2 runs (2 atoms): 4 to 10 s each on 8 vCPUs (AMD EPYC).", "G₀W₀ of the host in our DFT code (6 atoms): 6 s on 16 vCPUs (AMD EPYC).", "G₀W₀ of a doped supercell in our DFT code, 2 runs (78 atoms): 154 to 349 s each on 16 vCPUs (AMD EPYC, Intel Xeon)."]}